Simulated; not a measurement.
{"material": "amorphous P₀.₈Hf₀.₂O₂.₄ on InSb", "family": "amorphous insulators on silicon, germanium and other cubic channels", "design": {"channel": "InSb", "host": "P", "guest": "Hf", "share": 0.2, "nitrogen": 0}, "what": "one periodic stack of amorphous P₀.₈Hf₀.₂O₂.₄ and InSb(001), with two interfaces", "formula": "Hf11In48O144P44Sb40", "method": "A stack is periodic, with two abrupt interfaces on InSb(001), and has no native oxide, interlayer, hydrogen or fixed charge. Both of the channel's faces end in In. The insulator has just enough extra anions to take the electrons of the faces' cut bonds. The insulator was melted and quenched between the faces by the learned potential PET-MAD, with every mass set to 25 u, under restraints that keep the channel whole, its back bonds free of anions, the anions apart and the film unpolarised. Then r²SCAN relaxed it for up to about eight steps at one k-point, with the channel's inner planes held, and lined up the two sides by the potentials at their atoms. The insulator's edges are medians over 6 cells of the glass alone, which PET-MAD quenched and r²SCAN relaxed. They are from PBE0 with 1/ε∞ of exact exchange, in one snapshot of PET-MAD's zero-point and 300 K vibrations. The channel's edges are HSE06's at r²SCAN's lattice, with the valence edge raised as spin–orbit coupling raises r²SCAN's. The code is our DFT code, but for the channel's lattice and spin–orbit shift and the glass's ε∞, which are VASP's.", "check_against_measurements": {"summary": "This method failed its check, against internal photoemission from one group on 12 channels and photoemission from seven groups on silicon. Between channels, a change in the insulator's conduction edge over the channel's valence edge was 0.68 eV off (root mean square), where 0.5 was allowed and predicting no change gives 0.70. A change of insulator was 0.69 eV off for electrons, against 0.64, and 0.87 for holes, against 0.92. Without silica, both were about twice as far off as predicting no change. Against internal photoemission, the conduction edges of insulators other than silica lay 0.5 eV too low on silicon, on average, and 0.5 eV too high on germanium. Barriers for holes were 0.7 eV too high on average, and Al₂O₃'s and HfO₂'s on silicon 0.9 to 2.3 eV too high. Nine of the alloy channels weren't compared, SiGe among them. The channel's gap, which the barrier for electrons subtracts, is unchecked, as are the density, the permittivity and the bonds.", "properties": {}}, "caveats": ["The potential feels no long-range field, and it sets where the ions near the interface end up, and so the interface's dipole. Melting eight pairs again in r²SCAN moved their mean barriers by up to 0.7 eV, and the standard errors leave that out.", "A stack has a gap if r²SCAN gives it over 0.3 eV at its one k-point. The others are averaged in, and the mean is unsound if they are the majority.", "By our own rule, a cell is partly crystallised if its cations' strongest Bragg peak is over half a perfect crystal's. Glassy ones have 0.15 to 0.4 of it, and some lie between.", "The hybrid's gaps of these glasses can miss those of real films by about 2 eV either way. Silica's is 9.9 eV against a measured 8.9 (Afanas'ev and Stesmans, 2000)."], "caution": "Some of these results are doubtful; see the notes after them.", "this_stack": {"electron_barrier_ev": null, "hole_barrier_ev": null, "r2scan_gap_at_one_k_point_ev": 0.038}, "mean_of_all_stacks": {"electron_barrier_ev": null, "hole_barrier_ev": null, "percent_with_a_gap": 0.0}, "partly_crystallised": false, "strongest_bragg_peak_of_the_cations": 0.145, "mean_atom_of_the_channel_faces": {"bonds_to_insulator_anions": 2.812, "bonds_to_insulator_cations": 0.188, "bonds_along_the_face": 0.0, "share_with_under_four_bonds": 0.062}, "largest_force_left_ev_angstrom": 0.477, "quench_ps": 13.8, "structure_from_learned_potential": {"lattice_angstrom": [[13.113, 0.0, 0.0], [0.0, 13.113, 0.0], [0.0, 0.0, 38.783]], "sites_fractional": [["In", 0.9935, 0.0042, 0.4316], ["In", 0.2348, 0.2436, 0.4123], ["In", 0.0223, 0.4401, 0.4492], ["In", 0.2277, 0.7513, 0.4221], ["In", 0.5321, 0.0408, 0.4341], ["In", 0.7902, 0.2589, 0.407], ["In", 0.5273, 0.4971, 0.4241], ["In", 0.7441, 0.7267, 0.4115], ["Sb", 0.1181, 0.3998, 0.3817], ["Sb", 0.3827, 0.1158, 0.3828], ["Sb", 0.1124, 0.883, 0.381], ["Sb", 0.3784, 0.6236, 0.3831], ["Sb", 0.6393, 0.381, 0.3751], ["Sb", 0.8878, 0.102, 0.3738], ["Sb", 0.62, 0.8872, 0.3852], ["Sb", 0.8931, 0.6057, 0.3802], ["In", 0.006, 0.2553, 0.3395], ["In", 0.2495, 0.9986, 0.3392], ["In", 0.9939, 0.7476, 0.3386], ["In", 0.2567, 0.5087, 0.3386], ["In", 0.5005, 0.2497, 0.3396], ["In", 0.7426, 0.9927, 0.337], ["In", 0.4974, 0.7517, 0.3407], ["In", 0.7602, 0.5116, 0.3352], ["Sb", 0.125, 0.125, 0.2958], ["Sb", 0.375, 0.375, 0.2958], ["Sb", 0.125, 0.625, 0.2958], ["Sb", 0.375, 0.875, 0.2958], ["Sb", 0.625, 0.125, 0.2958], ["Sb", 0.875, 0.375, 0.2958], ["Sb", 0.625, 0.625, 0.2958], ["Sb", 0.875, 0.875, 0.2958], ["In", 0.0, 0.0, 0.2536], ["In", 0.25, 0.25, 0.2536], ["In", 0.0, 0.5, 0.2536], ["In", 0.25, 0.75, 0.2536], ["In", 0.5, 0.0, 0.2536], ["In", 0.75, 0.25, 0.2536], ["In", 0.5, 0.5, 0.2536], ["In", 0.75, 0.75, 0.2536], ["Sb", 0.125, 0.375, 0.2113], ["Sb", 0.375, 0.125, 0.2113], ["Sb", 0.125, 0.875, 0.2113], ["Sb", 0.375, 0.625, 0.2113], ["Sb", 0.625, 0.375, 0.2113], ["Sb", 0.875, 0.125, 0.2113], ["Sb", 0.625, 0.875, 0.2113], ["Sb", 0.875, 0.625, 0.2113], ["In", 0.0, 0.25, 0.1691], ["In", 0.25, 0.0, 0.1691], ["In", 0.0, 0.75, 0.1691], ["In", 0.25, 0.5, 0.1691], ["In", 0.5, 0.25, 0.1691], ["In", 0.75, 0.0, 0.1691], ["In", 0.5, 0.75, 0.1691], ["In", 0.75, 0.5, 0.1691], ["Sb", 0.125, 0.125, 0.1268], ["Sb", 0.375, 0.375, 0.1268], ["Sb", 0.125, 0.625, 0.1268], ["Sb", 0.375, 0.875, 0.1268], ["Sb", 0.625, 0.125, 0.1268], ["Sb", 0.875, 0.375, 0.1268], ["Sb", 0.625, 0.625, 0.1268], ["Sb", 0.875, 0.875, 0.1268], ["In", 0.9917, 0.0018, 0.0848], ["In", 0.2663, 0.2342, 0.088], ["In", 0.0019, 0.4966, 0.0879], ["In", 0.254, 0.7488, 0.0839], ["In", 0.5098, 0.9906, 0.0833], ["In", 0.7462, 0.2511, 0.0831], ["In", 0.5043, 0.498, 0.0833], ["In", 0.7409, 0.7567, 0.082], ["Sb", 0.1322, 0.3651, 0.0545], ["Sb", 0.3723, 0.1084, 0.0434], ["Sb", 0.1172, 0.8715, 0.0463], ["Sb", 0.3872, 0.6343, 0.0398], ["Sb", 0.6414, 0.3911, 0.0401], ["Sb", 0.8821, 0.1359, 0.0428], ["Sb", 0.6313, 0.8827, 0.0349], ["Sb", 0.8808, 0.618, 0.0467], ["In", 0.0359, 0.2704, 0.9997], ["In", 0.1835, 0.0362, 0.0042], ["In", 0.0161, 0.7219, 0.0023], ["In", 0.2483, 0.4911, 0.0133], ["In", 0.4937, 0.2638, 0.0109], ["In", 0.7508, 0.0577, 0.9912], ["In", 0.4767, 0.786, 0.9894], ["In", 0.8178, 0.5067, 0.9894], ["O", 0.8125, 0.9569, 0.8717], ["O", 0.9237, 0.1271, 0.9098], ["O", 0.2725, 0.8436, 0.6331], ["O", 0.9817, 0.1103, 0.6418], ["O", 0.7544, 0.2049, 0.9636], ["P", 0.4019, 0.8618, 0.4705], ["P", 0.9478, 0.1186, 0.5609], ["Hf", 0.3769, 0.8604, 0.5557], ["O", 0.4829, 0.4033, 0.5878], ["O", 0.0974, 0.1715, 0.4278], ["P", 0.3587, 0.4852, 0.5339], ["O", 0.8788, 0.8035, 0.9849], ["O", 0.8115, 0.5935, 0.511], ["O", 0.4151, 0.8442, 0.8267], ["P", 0.5449, 0.2752, 0.6725], ["O", 0.4429, 0.5304, 0.6935], ["P", 0.327, 0.7443, 0.9203], ["O", 0.0359, 0.1742, 0.5844], ["O", 0.2459, 0.349, 0.6773], ["O", 0.3311, 0.6301, 0.7527], ["O", 0.1162, 0.5388, 0.9259], ["P", 0.6561, 0.3916, 0.4953], ["O", 0.0674, 0.1249, 0.988], ["P", 0.8737, 0.6422, 0.4804], ["P", 0.5424, 0.5555, 0.7146], ["O", 0.9592, 0.7105, 0.4973], ["O", 0.2678, 0.5454, 0.5173], ["O", 0.6277, 0.0846, 0.479], ["Hf", 0.4601, 0.3462, 0.752], ["O", 0.4394, 0.062, 0.7113], ["P", 0.218, 0.2102, 0.8171], ["O", 0.44, 0.7495, 0.6371], ["O", 0.1226, 0.5712, 0.9893], ["P", 0.6968, 0.1128, 0.6733], ["O", 0.9355, 0.459, 0.5334], ["O", 0.7293, 0.8076, 0.9445], ["P", 0.6188, 0.7477, 0.5403], ["O", 0.1649, 0.5644, 0.8505], ["P", 0.0284, 0.8076, 0.4852], ["O", 0.1226, 0.1755, 0.8902], ["O", 0.1471, 0.367, 0.8833], ["Hf", 0.1732, 0.0264, 0.8743], ["O", 0.7544, 0.4915, 0.5603], ["O", 0.3075, 0.4295, 0.5646], ["O", 0.4706, 0.586, 0.4696], ["O", 0.7436, 0.4005, 0.9575], ["P", 0.8825, 0.2271, 0.8942], ["O", 0.9396, 0.2942, 0.4302], ["O", 0.2212, 0.8062, 0.9155], ["O", 0.8706, 0.0808, 0.5901], ["O", 0.449, 0.1065, 0.9375], ["P", 0.0934, 0.2721, 0.8719], ["O", 0.6022, 0.6889, 0.5024], ["O", 0.3253, 0.3747, 0.7348], ["O", 0.4539, 0.936, 0.9681], ["O", 0.1354, 0.3279, 0.7331], ["P", 0.3324, 0.7387, 0.7313], ["P", 0.5431, 0.6748, 0.4685], ["O", 0.63, 0.0328, 0.6599], ["P", 0.6754, 0.6841, 0.8699], ["O", 0.1171, 0.5404, 0.4781], ["O", 0.2413, 0.123, 0.8407], ["O", 0.3049, 0.7456, 0.5779], ["P", 0.596, 0.487, 0.6483], ["P", 0.6789, 0.6959, 0.9454], ["P", 0.1415, 0.5327, 0.8132], ["O", 0.063, 0.3016, 0.4757], ["P", 0.8278, 0.4828, 0.5303], ["Hf", 0.3388, 0.0999, 0.7516], ["P", 0.3557, 0.9459, 0.8268], ["O", 0.1571, 0.1818, 0.6337], ["Hf", 0.2957, 0.2199, 0.6549], ["O", 0.5747, 0.7396, 0.8726], ["O", 0.5594, 0.6631, 0.7213], ["O", 0.762, 0.2139, 0.4572], ["Hf", 0.6005, 0.5066, 0.5723], ["P", 0.2288, 0.5587, 0.4785], ["O", 0.8304, 0.9676, 0.9528], ["O", 0.2921, 0.1207, 0.9743], ["O", 0.3504, 0.7349, 0.9584], ["O", 0.6329, 0.518, 0.6845], ["P", 0.5197, 0.008, 0.9469], ["O", 0.2748, 0.9871, 0.7151], ["O", 0.6118, 0.6544, 0.5649], ["Hf", 0.2318, 0.5074, 0.893], ["O", 0.2876, 0.2767, 0.4656], ["O", 0.2181, 0.1808, 0.7801], ["O", 0.4019, 0.8089, 0.9006], ["O", 0.3212, 0.2441, 0.9279], ["O", 0.1277, 0.79, 0.5957], ["P", 0.3298, 0.4094, 0.8216], ["O", 0.1047, 0.7679, 0.4597], ["O", 0.6912, 0.6015, 0.8461], ["O", 0.08, 0.7811, 0.9571], ["O", 0.4112, 0.9082, 0.6716], ["O", 0.4567, 0.9626, 0.4743], ["O", 0.4339, 0.2053, 0.7663], ["P", 0.3517, 0.3435, 0.9512], ["O", 0.2161, 0.9165, 0.9683], ["O", 0.7956, 0.1293, 0.646], ["O", 0.606, 0.0562, 0.9671], ["O", 0.5422, 0.2942, 0.7106], ["O", 0.6239, 0.2748, 0.4946], ["O", 0.9619, 0.1273, 0.4662], ["O", 0.5521, 0.9627, 0.9126], ["O", 0.249, 0.9281, 0.844], ["O", 0.4223, 0.0062, 0.8532], ["P", 0.3505, 0.3714, 0.4682], ["P", 0.2071, 0.6281, 0.752], ["O", 0.6416, 0.4414, 0.4611], ["O", 0.7736, 0.4009, 0.5042], ["P", 0.0635, 0.5107, 0.9601], ["O", 0.7328, 0.1304, 0.7085], ["O", 0.3343, 0.7059, 0.6933], ["O", 0.9011, 0.1877, 0.5364], ["O", 0.2771, 0.2033, 0.7114], ["O", 0.7025, 0.6489, 0.9091], ["P", 0.8422, 0.8498, 0.9518], ["O", 0.5834, 0.203, 0.4332], ["O", 0.2361, 0.4558, 0.8024], ["Hf", 0.5053, 0.88, 0.8691], ["O", 0.345, 0.9988, 0.7921], ["O", 0.4241, 0.412, 0.8002], ["O", 0.0307, 0.9969, 0.8608], ["O", 0.4258, 0.913, 0.6043], ["P", 0.0142, 0.222, 0.4519], ["P", 0.7533, 0.8842, 0.8488], ["O", 0.0437, 0.4888, 0.8049], ["O", 0.8845, 0.3293, 0.9899], ["P", 0.0769, 0.1172, 0.6176], ["O", 0.3298, 0.4316, 0.9272], ["O", 0.6444, 0.2279, 0.6599], ["O", 0.7299, 0.6316, 0.9719], ["O", 0.3554, 0.8283, 0.5044], ["O", 0.9743, 0.2824, 0.8732], ["O", 0.0038, 0.0223, 0.5479], ["O", 0.4413, 0.3728, 0.4454], ["O", 0.7899, 0.2212, 0.874], ["O", 0.331, 0.2998, 0.6098], ["O", 0.2378, 0.6567, 0.6299], ["O", 0.9158, 0.555, 0.459], ["O", 0.4626, 0.3262, 0.9615], ["O", 0.5382, 0.3828, 0.6532], ["P", 0.2292, 0.7524, 0.6092], ["P", 0.1501, 0.8613, 0.9428], ["P", 0.8743, 0.0552, 0.6306], ["O", 0.2812, 0.4667, 0.4582], ["O", 0.5963, 0.4331, 0.5255], ["O", 0.7151, 0.8021, 0.5391], ["O", 0.962, 0.8917, 0.4697], ["O", 0.3053, 0.6409, 0.9039], ["P", 0.9335, 0.8269, 0.8115], ["O", 0.5671, 0.714, 0.9506], ["Hf", 0.9403, 0.9787, 0.8997], ["O", 0.9544, 0.5533, 0.9615], ["O", 0.1105, 0.0111, 0.6071], ["P", 0.3726, 0.4025, 0.6], ["O", 0.52, 0.8092, 0.5453], ["O", 0.2512, 0.9444, 0.554], ["P", 0.3305, 0.1271, 0.9383], ["O", 0.073, 0.3965, 0.9656], ["O", 0.2702, 0.6552, 0.4647], ["O", 0.3434, 0.4853, 0.6251], ["O", 0.7605, 0.775, 0.8658], ["O", 0.1751, 0.6318, 0.7918], ["O", 0.5229, 0.5661, 0.6326], ["O", 0.9071, 0.8331, 0.9198], ["P", 0.3943, 0.8553, 0.6365], ["O", 0.4506, 0.2228, 0.6595], ["O", 0.0742, 0.8395, 0.5199], ["O", 0.6736, 0.4715, 0.6199], ["O", 0.6144, 0.6548, 0.4378], ["O", 0.3399, 0.4538, 0.8571], ["O", 0.3948, 0.8222, 0.7433], ["O", 0.8052, 0.7142, 0.4614], ["O", 0.2081, 0.7449, 0.7399], ["P", 0.3593, 0.0076, 0.6893], ["O", 0.8121, 0.8753, 0.8137], ["O", 0.4894, 0.7797, 0.4601], ["O", 0.5497, 0.4758, 0.7429], ["O", 0.9708, 0.8501, 0.7772], ["O", 0.0931, 0.9408, 0.9195], ["P", 0.6517, 0.1899, 0.4654], ["Hf", 0.1095, 0.9184, 0.5638], ["O", 0.6441, 0.9147, 0.8442], ["P", 0.2337, 0.3191, 0.7163], ["O", 0.1142, 0.2591, 0.8308], ["O", 0.8734, 0.9473, 0.6383], ["P", 0.8095, 0.3049, 0.9601], ["O", 0.3818, 0.3957, 0.5072], ["O", 0.3019, 0.2918, 0.8264], ["O", 0.3207, 0.0658, 0.6578], ["O", 0.445, 0.5505, 0.5439], ["O", 0.2875, 0.3531, 0.984], ["Hf", 0.3811, 0.6123, 0.655], ["O", 0.1569, 0.551, 0.7316], ["O", 0.8805, 0.303, 0.9265], ["O", 0.2805, 0.0598, 0.912], ["O", 0.3282, 0.8635, 0.4408]]}, "structure_after_r2scan": {"lattice_angstrom": [[13.113, 0.0, 0.0], [0.0, 13.113, 0.0], [0.0, 0.0, 38.783]], "sites_fractional": [["In", 0.9895, 0.003, 0.4297], ["In", 0.2388, 0.2513, 0.4108], ["In", 0.9987, 0.4264, 0.4754], ["In", 0.2244, 0.7435, 0.4218], ["In", 0.5313, 0.0407, 0.4301], ["In", 0.8035, 0.2708, 0.409], ["In", 0.5194, 0.505, 0.4206], ["In", 0.7412, 0.7278, 0.411], ["Sb", 0.1183, 0.4051, 0.3819], ["Sb", 0.3828, 0.121, 0.3814], ["Sb", 0.1155, 0.884, 0.3816], ["Sb", 0.3722, 0.6241, 0.3813], ["Sb", 0.645, 0.3851, 0.3768], ["Sb", 0.8913, 0.111, 0.3738], ["Sb", 0.6231, 0.8894, 0.3841], ["Sb", 0.893, 0.6103, 0.3804], ["In", 0.0155, 0.262, 0.3387], ["In", 0.2506, 0.0, 0.3391], ["In", 0.9971, 0.7503, 0.3386], ["In", 0.2536, 0.502, 0.3373], ["In", 0.5053, 0.2541, 0.3397], ["In", 0.7472, 0.9973, 0.337], ["In", 0.4981, 0.7528, 0.3405], ["In", 0.7625, 0.5132, 0.335], ["Sb", 0.125, 0.125, 0.2958], ["Sb", 0.375, 0.375, 0.2958], ["Sb", 0.125, 0.625, 0.2958], ["Sb", 0.375, 0.875, 0.2958], ["Sb", 0.625, 0.125, 0.2958], ["Sb", 0.875, 0.375, 0.2958], ["Sb", 0.625, 0.625, 0.2958], ["Sb", 0.875, 0.875, 0.2958], ["In", 0.0, 0.0, 0.2536], ["In", 0.25, 0.25, 0.2536], ["In", 0.0, 0.5, 0.2536], ["In", 0.25, 0.75, 0.2536], ["In", 0.5, 0.0, 0.2536], ["In", 0.75, 0.25, 0.2536], ["In", 0.5, 0.5, 0.2536], ["In", 0.75, 0.75, 0.2536], ["Sb", 0.125, 0.375, 0.2113], ["Sb", 0.375, 0.125, 0.2113], ["Sb", 0.125, 0.875, 0.2113], ["Sb", 0.375, 0.625, 0.2113], ["Sb", 0.625, 0.375, 0.2113], ["Sb", 0.875, 0.125, 0.2113], ["Sb", 0.625, 0.875, 0.2113], ["Sb", 0.875, 0.625, 0.2113], ["In", 0.0, 0.25, 0.1691], ["In", 0.25, 0.0, 0.1691], ["In", 0.0, 0.75, 0.1691], ["In", 0.25, 0.5, 0.1691], ["In", 0.5, 0.25, 0.1691], ["In", 0.75, 0.0, 0.1691], ["In", 0.5, 0.75, 0.1691], ["In", 0.75, 0.5, 0.1691], ["Sb", 0.125, 0.125, 0.1268], ["Sb", 0.375, 0.375, 0.1268], ["Sb", 0.125, 0.625, 0.1268], ["Sb", 0.375, 0.875, 0.1268], ["Sb", 0.625, 0.125, 0.1268], ["Sb", 0.875, 0.375, 0.1268], ["Sb", 0.625, 0.625, 0.1268], ["Sb", 0.875, 0.875, 0.1268], ["In", 0.9981, 0.9952, 0.0845], ["In", 0.2669, 0.2348, 0.0883], ["In", 0.9992, 0.4993, 0.0874], ["In", 0.2595, 0.7427, 0.0834], ["In", 0.5131, 0.9881, 0.0831], ["In", 0.7478, 0.2514, 0.0828], ["In", 0.5055, 0.4978, 0.0823], ["In", 0.7458, 0.7531, 0.0811], ["Sb", 0.1296, 0.3633, 0.0543], ["Sb", 0.3787, 0.1137, 0.0435], ["Sb", 0.1307, 0.8741, 0.045], ["Sb", 0.3887, 0.6302, 0.0364], ["Sb", 0.649, 0.3953, 0.0385], ["Sb", 0.8829, 0.1289, 0.0425], ["Sb", 0.6365, 0.8821, 0.0338], ["Sb", 0.8876, 0.6216, 0.043], ["In", 0.0487, 0.27, 0.9965], ["In", 0.2013, 0.0392, 0.0024], ["In", 0.0316, 0.7291, 0.001], ["In", 0.2444, 0.4863, 0.0109], ["In", 0.4971, 0.2696, 0.0107], ["In", 0.7618, 0.0542, 0.9872], ["In", 0.4852, 0.7838, 0.9858], ["In", 0.8231, 0.5065, 0.9863], ["O", 0.8327, 0.9441, 0.8625], ["O", 0.9226, 0.1213, 0.901], ["O", 0.2712, 0.8311, 0.629], ["O", 0.9683, 0.1026, 0.6355], ["O", 0.765, 0.2009, 0.9621], ["P", 0.4047, 0.8635, 0.468], ["P", 0.9669, 0.1328, 0.5548], ["Hf", 0.3843, 0.8653, 0.5531], ["O", 0.486, 0.3839, 0.5887], ["O", 0.0998, 0.1812, 0.4254], ["P", 0.3639, 0.4793, 0.5343], ["O", 0.8944, 0.8046, 0.9814], ["O", 0.8104, 0.5914, 0.5115], ["O", 0.4251, 0.837, 0.8231], ["P", 0.5493, 0.2694, 0.6726], ["O", 0.4632, 0.5704, 0.6919], ["P", 0.3352, 0.7412, 0.9171], ["O", 0.0493, 0.1757, 0.5831], ["O", 0.2376, 0.3406, 0.6761], ["O", 0.2701, 0.5829, 0.7419], ["O", 0.1229, 0.5353, 0.9232], ["P", 0.6429, 0.3879, 0.4947], ["O", 0.0861, 0.1273, 0.9843], ["P", 0.8703, 0.6447, 0.4804], ["P", 0.5654, 0.5671, 0.713], ["O", 0.9517, 0.7152, 0.4982], ["O", 0.2753, 0.5456, 0.5196], ["O", 0.6281, 0.0817, 0.4757], ["Hf", 0.4792, 0.3428, 0.75], ["O", 0.4444, 0.052, 0.7085], ["P", 0.227, 0.204, 0.815], ["O", 0.4375, 0.7398, 0.6366], ["O", 0.1199, 0.5722, 0.9866], ["P", 0.6725, 0.0901, 0.6559], ["O", 0.9286, 0.4456, 0.525], ["O", 0.7429, 0.81, 0.9423], ["P", 0.621, 0.7376, 0.5387], ["O", 0.168, 0.5636, 0.8482], ["P", 0.022, 0.8085, 0.483], ["O", 0.1291, 0.1706, 0.8881], ["O", 0.158, 0.3615, 0.88], ["Hf", 0.1877, 0.0232, 0.8721], ["O", 0.7594, 0.4795, 0.5592], ["O", 0.3131, 0.4163, 0.5635], ["O", 0.4587, 0.5969, 0.4675], ["O", 0.7583, 0.3945, 0.9544], ["P", 0.8891, 0.2299, 0.8912], ["O", 0.9457, 0.3056, 0.4385], ["O", 0.2347, 0.8114, 0.9125], ["O", 0.8736, 0.1039, 0.5794], ["O", 0.4664, 0.1018, 0.9319], ["P", 0.1017, 0.2672, 0.8694], ["O", 0.6021, 0.676, 0.5015], ["O", 0.3592, 0.3703, 0.7234], ["O", 0.4644, 0.9322, 0.9633], ["O", 0.174, 0.3424, 0.7404], ["P", 0.2857, 0.6953, 0.7239], ["P", 0.5406, 0.6764, 0.4677], ["O", 0.6017, 0.0349, 0.6335], ["P", 0.6921, 0.6737, 0.8659], ["O", 0.1114, 0.534, 0.4878], ["O", 0.2601, 0.1249, 0.8406], ["O", 0.3123, 0.7474, 0.5718], ["P", 0.6038, 0.4835, 0.6469], ["P", 0.6908, 0.6994, 0.9421], ["P", 0.1342, 0.5172, 0.8139], ["O", 0.0801, 0.29, 0.4796], ["P", 0.8193, 0.4776, 0.5266], ["Hf", 0.3451, 0.0961, 0.7502], ["P", 0.3698, 0.9406, 0.8241], ["O", 0.1482, 0.1685, 0.6376], ["Hf", 0.2924, 0.2119, 0.6542], ["O", 0.5903, 0.7281, 0.8669], ["O", 0.6038, 0.6615, 0.7273], ["O", 0.7625, 0.2138, 0.4568], ["Hf", 0.6001, 0.4985, 0.5737], ["P", 0.2216, 0.5559, 0.4826], ["O", 0.8461, 0.968, 0.9493], ["O", 0.3172, 0.1129, 0.9721], ["O", 0.3588, 0.7315, 0.9552], ["O", 0.6456, 0.5322, 0.6799], ["P", 0.5329, 0.0008, 0.942], ["O", 0.277, 0.9816, 0.714], ["O", 0.6189, 0.6445, 0.5636], ["Hf", 0.2382, 0.5036, 0.8904], ["O", 0.2919, 0.2745, 0.4653], ["O", 0.2224, 0.1649, 0.779], ["O", 0.4142, 0.7984, 0.8966], ["O", 0.3344, 0.2403, 0.9259], ["O", 0.1318, 0.7845, 0.5889], ["P", 0.3317, 0.4099, 0.8172], ["O", 0.0897, 0.7626, 0.456], ["O", 0.7109, 0.5838, 0.8455], ["O", 0.0926, 0.7789, 0.9536], ["O", 0.4042, 0.8967, 0.6702], ["O", 0.4489, 0.9697, 0.4699], ["O", 0.4371, 0.2042, 0.7637], ["P", 0.3587, 0.3408, 0.9495], ["O", 0.2235, 0.9167, 0.9667], ["O", 0.7802, 0.1149, 0.6333], ["O", 0.6209, 0.045, 0.9621], ["O", 0.5646, 0.2756, 0.7108], ["O", 0.6186, 0.2707, 0.4922], ["O", 0.972, 0.1246, 0.4654], ["O", 0.5645, 0.9523, 0.908], ["O", 0.2621, 0.9271, 0.8405], ["O", 0.4378, 0.9986, 0.8503], ["P", 0.3467, 0.3738, 0.4668], ["P", 0.1483, 0.602, 0.7466], ["O", 0.6185, 0.4449, 0.4628], ["O", 0.7635, 0.4023, 0.4999], ["P", 0.0673, 0.5077, 0.9568], ["O", 0.7013, 0.0709, 0.6915], ["O", 0.2865, 0.6702, 0.685], ["O", 0.9378, 0.2111, 0.5304], ["O", 0.2811, 0.1991, 0.7108], ["O", 0.7199, 0.6527, 0.9063], ["P", 0.8571, 0.8504, 0.9483], ["O", 0.5852, 0.2032, 0.4304], ["O", 0.2368, 0.4588, 0.7997], ["Hf", 0.5185, 0.868, 0.8653], ["O", 0.3616, 0.9937, 0.7891], ["O", 0.424, 0.4163, 0.7945], ["O", 0.0481, 0.9926, 0.8567], ["O", 0.4273, 0.9051, 0.6035], ["P", 0.0248, 0.2217, 0.4533], ["P", 0.7643, 0.8741, 0.8417], ["O", 0.0443, 0.4534, 0.8131], ["O", 0.8948, 0.3225, 0.9897], ["P", 0.0735, 0.1101, 0.6164], ["O", 0.3337, 0.4281, 0.9254], ["O", 0.6365, 0.2176, 0.6533], ["O", 0.7365, 0.6337, 0.9695], ["O", 0.3568, 0.8343, 0.5021], ["O", 0.9835, 0.2825, 0.8707], ["O", 0.017, 0.0326, 0.5429], ["O", 0.428, 0.383, 0.4404], ["O", 0.7934, 0.2437, 0.8734], ["O", 0.3273, 0.2832, 0.6077], ["O", 0.2434, 0.6433, 0.6189], ["O", 0.9174, 0.5583, 0.4597], ["O", 0.4697, 0.3291, 0.9604], ["O", 0.5464, 0.3846, 0.6583], ["P", 0.2331, 0.7449, 0.6019], ["P", 0.1606, 0.8622, 0.9402], ["P", 0.8664, 0.053, 0.617], ["O", 0.2678, 0.4643, 0.4609], ["O", 0.5935, 0.4199, 0.5279], ["O", 0.7159, 0.7942, 0.5364], ["O", 0.9539, 0.8921, 0.4683], ["O", 0.3077, 0.6386, 0.9012], ["P", 0.9154, 0.8125, 0.7891], ["O", 0.5789, 0.7198, 0.9459], ["Hf", 0.9519, 0.9743, 0.8935], ["O", 0.9556, 0.5396, 0.9559], ["O", 0.1084, 0.0051, 0.6052], ["P", 0.3748, 0.385, 0.5992], ["O", 0.5214, 0.7979, 0.544], ["O", 0.2543, 0.9452, 0.5524], ["P", 0.3484, 0.1231, 0.9354], ["O", 0.0869, 0.3951, 0.9638], ["O", 0.2538, 0.6533, 0.4673], ["O", 0.347, 0.4659, 0.6255], ["O", 0.7751, 0.7643, 0.8578], ["O", 0.1348, 0.6116, 0.7875], ["O", 0.5274, 0.5528, 0.6272], ["O", 0.9186, 0.8314, 0.9158], ["P", 0.3915, 0.8457, 0.6345], ["O", 0.4453, 0.2319, 0.6621], ["O", 0.0768, 0.8422, 0.5159], ["O", 0.6801, 0.4583, 0.6189], ["O", 0.6096, 0.6545, 0.4363], ["O", 0.3436, 0.4494, 0.8532], ["O", 0.361, 0.765, 0.7376], ["O", 0.7981, 0.7124, 0.4616], ["O", 0.1661, 0.718, 0.7339], ["P", 0.3606, 0.0002, 0.6879], ["O", 0.807, 0.8682, 0.8042], ["O", 0.5024, 0.7896, 0.4623], ["O", 0.5592, 0.4714, 0.7353], ["O", 0.9389, 0.8608, 0.7563], ["O", 0.103, 0.9413, 0.9169], ["P", 0.6514, 0.1874, 0.4628], ["Hf", 0.113, 0.9195, 0.5602], ["O", 0.6552, 0.908, 0.8411], ["P", 0.2524, 0.3186, 0.7153], ["O", 0.1219, 0.249, 0.8285], ["O", 0.8698, 0.9426, 0.6164], ["P", 0.8234, 0.2992, 0.9589], ["O", 0.3886, 0.3986, 0.5049], ["O", 0.3071, 0.2917, 0.8193], ["O", 0.3239, 0.0598, 0.6562], ["O", 0.4497, 0.5421, 0.5467], ["O", 0.2932, 0.3474, 0.9822], ["Hf", 0.3787, 0.6014, 0.6507], ["O", 0.0751, 0.5398, 0.7286], ["O", 0.9009, 0.2906, 0.927], ["O", 0.2935, 0.057, 0.9099], ["O", 0.3357, 0.8499, 0.4374]]}, "definitions": "The barrier for holes is the channel's valence edge less the insulator's, and that for electrons is the insulator's conduction edge less the channel's. By our own rule, the glass's valence edge passes over one filled level for every 20 anions, which in oxides usually puts it 0.2 to 0.7 eV under the highest, and with nitrogen can put it further. Its conduction edge passes over up to as many empty levels that are spread over fewer than ten atoms.", "notes_on_the_results": {"caveats": ["The channel has next to no gap in this calculation, and any that the real one has would lower the barrier for electrons."], "why_null": "Most of this design's stacks have no gap, so charge can cross their interfaces and pin the line-up. The mean barriers are left null, as are those of each stack with no gap."}, "run_times": ["r²SCAN and HSE06 on the channel's crystal in our DFT code (8 atoms): 59 s on 16 vCPUs (AMD EPYC).", "melt, quench and vibrations of the glass with PET-MAD, 6 runs (102 atoms): 901 to 1,815 s each on 4 vCPUs (AMD EPYC, Intel Xeon).", "r²SCAN relaxation of the glass in our DFT code, 6 runs (102 atoms): 179 to 1,545 s each on 16 vCPUs (AMD EPYC, Intel Xeon).", "levels of the glass in our DFT code, once with HSE06 and twice with dielectric-dependent PBE0, 6 runs (102 atoms): 426 to 597 s each on 16 vCPUs (Intel Xeon).", "melt and quench of the insulator on the channel with PET-MAD, 10 runs (287 atoms): 837 to 1,986 s each on 16 vCPUs (AMD EPYC, Intel Xeon).", "r²SCAN relaxation of the stack in our DFT code, 10 runs (287 atoms): 647 to 1,644 s each on 16 vCPUs (AMD EPYC, Intel Xeon)."]}